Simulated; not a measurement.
{"formula": "La5ScAg4", "space_group": "P4/mmm", "property": "optical response and colour of a metal", "method": {"name": "r²SCAN", "program": "dft", "known_error": "In our tests on 21 metals, its reflectance near 633 nm missed the measured one by 4 percentage points in the median, but by 19 to 28 in copper, TiN and AuAl₂, and in an earlier test by 38 in VN."}, "notes": ["The spectrum is that of independent particles, without local fields or spin–orbit coupling. The free electrons' damping isn't calculated, but taken as 0.1 eV. The transitions between bands are smeared by 0.1 eV, and their lifetimes, which would smooth peaks and dips, are left out.", "A reflectance is a flat surface's at normal incidence, and the colour is that of its mirror reflection in daylight. They and ε are means over polarisations. The film is free-standing and has that mean ε, and the sunlight is AM1.5G. The sphere is far smaller than the wavelength, and a value for a range is a mean over photon energy. The dip is the lowest clear local minimum from 390 to 750 nm, and its place is only rough.", "r²SCAN puts the filled d bands of Ag too high, so any transitions from them begin too low, in a true metal by some tenths of an eV. r²SCAN misplaces the f levels of La, so the transitions from or to them are unreliable.", "The lowest plasmon is taken as the first energy at which ε₁ rises through zero with an ε₂ under 2, or under 5 if that zero is sharp. The strongest peak of energy loss can lie far higher. Over 8 eV ε₁ often grazes zero, so the plasmon can be many eV wide, and another zero could have counted. Its energy hasn't been tested against measurement."], "structure": {"cell": {"a": 3.823, "c": 19.493}, "sites": [["La", "1a", 0, 0, 0], ["La", "2g", 0, 0, 0.1948], ["La", "2g", 0, 0, 0.3891], ["Sc", "1d", 0.5, 0.5, 0.5], ["Ag", "2h", 0.5, 0.5, 0.0966], ["Ag", "2h", 0.5, 0.5, 0.2968]], "relaxed_in": "r²SCAN", "starting_structure": "a calculated one from the Alexandria database"}, "values": {"unscreened_plasma_energy_of_free_electrons_eV": 3.38, "least_unscreened_plasma_energy_over_polarisations_eV": 2.24, "polarisation_of_plasmon_and_onset": "across c", "lowest_plasmon_eV": 10.82, "interband_onset_eV": null, "reflectance_percent": {"450 nm": 49, "550 nm": 53, "633 nm": 53, "650 nm": 54}, "permittivity_at_633_nm": {"ε1": -3.3, "ε2": 13}, "dip_in_reflectance": {"wavelength_nm": 610, "reflectance_percent": 52}, "interband_ε2": {"0.5 eV": 78, "0.75 eV": 55, "1 eV": 28, "1.25 eV": 29, "1.5 eV": 18, "2 eV": 13, "3 eV": 8.0, "5 eV": 4.7}, "plasmonic_quality_−ε1/ε2_at_633_nm": 0.25, "colour_CIELAB": {"L*": 78, "a*": -4, "b*": 4, "C*": 6}, "sunlight_absorbed_by_an_opaque_piece_percent": 39, "daylight_through_a_10_nm_film_percent": 31, "width_of_hyperbolic_range_eV": 0.0, "absorption_of_a_small_sphere_in_water_um2_per_um3": {"400 to 700 nm": 24, "700 to 1350 nm": 6.4}, "mean_interband_ε2_from_800_to_2500_nm": 39}, "ground_state": {"method": "r²SCAN", "program": "dft", "energy_above_hull_meV_per_atom": 32, "magnetic_order": "none"}, "notes_on_the_results": {"notes": ["The free electrons' plasma energy is 3.38 eV (3.8 across c and 2.2 along c). The plasmon is given for light polarised across c, where the crystal conducts best. That polarisation's ε₁ first rises through zero at 5.06 eV, but with an ε₂ of 4.6 that is too damped to count as a plasmon. With such a loss a zero counts only if its width is under a fifth of its energy, and this one's width is 1.79 eV. The lowest zero that is sharp, or has little loss, is the plasmon at 10.82 eV.", "Up to 8 eV, the mean ε₂ of the transitions between bands has a local peak of 6.0 at 5.5 eV. For light polarised across c, the ε₂ of the transitions between bands is already over 1 at 0.3 eV, the lowest energy that is looked at, so no onset is given. A clear window, in which it stays under 1 just above the plasmon, is looked for only where the plasmon lies under 5 eV.", "At 633 nm, depending on the polarisation, it reflects 52% across c and 54% along c, a contrast of 3 points by the unrounded values.", "The absorption of a small sphere of it in water has no strong, clear peak between 0.5 and 5 eV, but rises to 76 μm² per μm³ by 5 eV. The sphere's plasmon needs ε₁ near −3.5 and a small ε₂.", "From 0.3 eV, the lowest energy that is looked at, to 0.41 eV, ε₁ is negative for one polarisation and positive for another, and that is the widest of several such stretches. But to count as hyperbolic it has to be larger in size than ε₂ in both, and no such range is 0.05 eV wide. Within that stretch it comes nearest at 0.32 eV, where ε is −96 + 110i across c and 23 + 141i along c."]}, "run_times": {"this_property": ["r²SCAN single point with independent-particle optics (10 atoms, 256 k-points, 128-point k-mesh for the optics, 217 bands, k·p interpolation between the k-points): 3.3 min on 4 vCPUs (AMD EPYC)."]}}